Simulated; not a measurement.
{"formula": "CuAl", "space_group": "Cm", "property": "orbital make-up of the electronic states", "method": {"name": "r²SCAN, with Löwdin's projections of the states", "program": "our DFT code", "known_error": "In our tests on 61 crystals, our DFT code and VASP agreed within 0.05 eV on a centre and 1 point on a share nine times in ten, but another choice of orbitals often changes a share by 10 to 60% of itself, and typically moves a centre by 0.1 eV, or by 0.3 for an early metal's d and 0.7 for a metal's p."}, "notes": ["Our DFT code projects the states on free atoms' orbitals, made orthogonal by Löwdin's method, and our own script averages over energy, so counts and shares are approximate.", "A shell's centre is the mean energy of the middle 80% of its filled states, over all its element's atoms, and its marks are the means around their 10% and 90% points. Its count includes its share of the bonds, so a formally empty shell has one too.", "Energies are from the Fermi level, and states are counted down to −12 eV, or −17 for Al 3p. A shell may have gaps between its marks, so its centre is a mean and needn't be a level. Weight in a distant band can pull a mark far out, and the centre too.", "Densities of states are of both spins, and are converged to about 5%, except beside narrow peaks and in dips. Those at the Fermi level are averaged over about 0.1 eV, so beside a steep edge they take in its tail."], "caution": "Some of these results are doubtful; see the notes after them.", "values": {"filled_shells": {"Cu 3d": {"electrons_per_atom": 9.7, "centre_eV": -4.01, "lower_mark_eV": -5.2, "upper_mark_eV": -2.8}, "Al 3p": {"electrons_per_atom": 2.5, "centre_eV": -4.73, "lower_mark_eV": -9.0, "upper_mark_eV": -1.1}}, "states_at_the_fermi_level_per_eV_per_atom": 0.23, "mean_states_per_eV_per_atom_in_ranges_from_the_fermi_level": {"−1.5 to 0 eV": 0.25, "−0.3 to 0 eV": 0.22, "0 to 0.3 eV": 0.25, "0 to 1.5 eV": 0.31}, "shares_at_the_fermi_level_percent": {"Al 3p": 39, "Cu 3d": 15, "the rest": 46}, "states_at_the_fermi_level_per_eV_per_atom_of_its_element": {"Cu 3d": 0.066, "Al 3p": 0.18}}, "structure": {"cell": {"a": 9.755, "b": 2.768, "c": 6.036, "beta": 104.06}, "sites": [["Cu", "2a", 0, 0, 0], ["Cu", "2a", 0.0487, 0, 0.6019], ["Cu", "2a", 0.3367, 0, 0.6637], ["Al", "2a", 0.3928, 0, 0.2714], ["Al", "2a", 0.6704, 0, 0.3497], ["Al", "2a", 0.7108, 0, 0.9108]], "relaxed_in": "r²SCAN", "starting_structure": "a calculated one from the Alexandria database"}, "ground_state": {"method": "r²SCAN", "program": "our DFT code", "energy_above_hull_meV_per_atom": 102, "magnetic_order": "none"}, "notes_on_the_results": {"notes": ["Within 1.5 eV of the Fermi level the density of states, per eV and atom and averaged over about 0.1 eV, is highest (0.36) at +1.10 eV. Within 1.5 eV of the Fermi level it is lowest (0.20) at −0.40 eV.", "The rest of the states lies in shells that aren't named, such as most elements' outer s, or in no orbital, as between the atoms. At the Fermi level it is so large that the named shells are a poor description. Most metals' empty p shells aren't projected on, so their neighbours' counts and shares take in part of that weight.", "The remaining notes are on the crystal's structure and ground state.", "The crystal lies 102 meV per atom above another structure of this formula, a measured one (COD 9017528) in space group C2/m."]}, "run_times": {"this_property": ["Our DFT code, r²SCAN single point with density of states (6 atoms, 1,014 k-points, 6,875-point k-mesh for the density of states): 38 s on 16 vCPUs (AMD EPYC)."]}}